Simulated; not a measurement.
{"formula": "Ba3Cu3Sc4O12", "space_group": "I4/mcm", "property": "Bader charges", "method": {"name": "r²SCAN+U (U = 3 eV on Cu), with Bader's analysis of the density", "program": "our DFT code", "known_error": "In our tests on over 100 crystals, our DFT code's and VASP's mean charges of an element differed by 0.01 e in the median, and by about 0.3 e at most, in perchlorates, where our DFT code's match a calculation with all the electrons."}, "notes": ["Sites are numbered by element in the order of the structure's list, and are given only where an element's atoms differ by 0.05 e or more.", "A Bader charge is not an oxidation state: in a salt it's usually smaller, and in an alloy it also counts how the atoms share the space.", "Our own script averages the atoms' charges, and gives any maximum of the density on a bond between two like atoms of a non-metal or metalloid to those atoms.", "The remaining notes are on the crystal's structure and ground state.", "In our tests on ten oxides and oxychlorides of divalent Cu, the gap in r²SCAN with a U missed measured ones by 0.4 eV on average, and was from 1.0 too narrow to 0.4 too wide.", "r²SCAN+U can choose the wrong magnetic order, or give one to a crystal that really has none."], "caution": "The crystal's structure or ground state is in some doubt; see the notes after the results.", "structure": {"cell": {"a": 11.918, "c": 8.382}, "sites": [["Ba", "4c", 0, 0, 0], ["Ba", "8h", 0.2228, 0.7228, 0], ["Cu", "4b", 0, 0.5, 0.25], ["Cu", "8h", 0.3953, 0.8953, 0], ["Sc", "16j", 0.2415, 0, 0.25], ["O", "16i", 0.1277, 0.1277, 0.25], ["O", "16k", 0.002, 0.2638, 0], ["O", "16l", 0.1157, 0.6157, 0.2687]], "relaxed_in": "r²SCAN+U (U = 3 eV on Cu)", "starting_structure": "a calculated one from the Materials Project"}, "values": {"mean_charges_e": {"Ba": 1.56, "Cu": 1.02, "Sc": 2.08, "O": -1.34}, "charges_of_unlike_sites_e": {"O1": -1.41, "O2": -1.34, "O3": -1.27}, "mean_basin_volumes_Å3": {"Ba": 23.1, "Cu": 10.6, "Sc": 8.2, "O": 13.6}}, "ground_state": {"method": "r²SCAN+U", "program": "our DFT code", "energy_above_hull_meV_per_atom": 0, "magnetic_order": "ferromagnetic", "kind_of_order_is_decided_in_this_method": false}, "notes_on_the_results": {"notes": ["The remaining notes are on the crystal's structure and ground state.", "The magnetic order is undecided, since the lowest states are too close to rank with confidence.", "The gap depends on the order: in r²SCAN+U and on the same k-points, another state, with opposed spins and no net moment, has a gap that is 0.20 eV wider."]}, "run_times": {"this_property": ["Our DFT code, r²SCAN+U single point with Bader charges (44 atoms, 96 k-points, spin-polarised): 96 s on 16 vCPUs (AMD EPYC)."]}}